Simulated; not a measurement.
{"formula": "Cs2Mg(SeO4)2·6H2O", "space_group": "P2_1/c", "property": "Bader charges", "method": {"name": "r²SCAN, with Bader's analysis of the density", "program": "our DFT code", "known_error": "In our tests on over 100 crystals, our DFT code's and VASP's mean charges of an element differed by 0.01 e in the median, and by about 0.3 e at most, in perchlorates, where our DFT code's match a calculation with all the electrons."}, "notes": ["Sites are numbered by element in the order of the structure's list, and are given only where an element's atoms differ by 0.05 e or more.", "A Bader charge is not an oxidation state: in a salt it's usually smaller, and in an alloy it also counts how the atoms share the space.", "Our own script averages the atoms' charges, and gives any maximum of the density on a bond between two like atoms of a non-metal or metalloid to those atoms.", "The remaining notes are on the crystal's structure and ground state.", "The gap in r²SCAN is typically 20 to 30% too narrow, by our tests."], "structure": {"cell": {"a": 6.476, "b": 12.998, "c": 9.48, "beta": 106.08}, "sites": [["Cs", "4e", 0.3479, 0.1486, 0.6334], ["Mg", "2a", 0, 0, 0], ["H", "4e", 0.011, 0.6799, 0.6489], ["H", "4e", 0.0741, 0.5939, 0.768], ["H", "4e", 0.0909, 0.1276, 0.2327], ["H", "4e", 0.3134, 0.0943, 0.2055], ["H", "4e", 0.3138, 0.6352, 0.5219], ["H", "4e", 0.3331, 0.5582, 0.4017], ["Se", "4e", 0.2595, 0.6447, 0.1012], ["O", "4e", 0.0067, 0.1062, 0.8347], ["O", "4e", 0.0403, 0.6859, 0.1411], ["O", "4e", 0.16, 0.1061, 0.1579], ["O", "4e", 0.1972, 0.5726, 0.9531], ["O", "4e", 0.2852, 0.5632, 0.4909], ["O", "4e", 0.4047, 0.7439, 0.0779], ["O", "4e", 0.4068, 0.5751, 0.2385]], "relaxed_in": "r²SCAN", "starting_structure": "a calculated one from the Materials Project"}, "values": {"mean_charges_e": {"Cs": 0.91, "Mg": 1.78, "H": 0.64, "Se": 2.95, "O": -1.22}, "charges_of_unlike_sites_e": {"O1": -1.31, "O2": -1.16, "O3": -1.31, "O4": -1.15, "O5": -1.31, "O6": -1.16, "O7": -1.16}, "mean_basin_volumes_Å3": {"Cs": 37.1, "Mg": 4.7, "H": 1.8, "Se": 8.7, "O": 18.6}}, "ground_state": {"method": "r²SCAN", "program": "our DFT code", "energy_above_hull_meV_per_atom": 0, "magnetic_order": "none"}, "run_times": {"this_property": ["Our DFT code, r²SCAN single point with Bader charges (62 atoms, 48 k-points): 49 s on 16 vCPUs (Intel Xeon)."]}}